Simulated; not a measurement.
{"formula": "YbB6", "space_group": "Pm-3m", "property": "relaxed structure and ground state", "method": {"name": "BEEF-vdW", "program": "VASP 6.6.1", "in_general": "The crystal is relaxed with density functional theory in VASP, a plane-wave PAW code, using BEEF-vdW, a nonlocal van der Waals functional that was trained on molecules, solids and surfaces, with spin. DFT starts from a learned potential's guess (PET-MAD or PET-OMat) where that lies near the starting structure, and from the starting structure too where the guess goes far. A few collinear magnetic orders are tried wherever a moment survives, and the relaxation keeps the starting symmetry unless such an order lowers it. All this is at 0 K, for perfectly ordered crystals, without zero-point energy, spin–orbit coupling or a Hubbard U. VASP gives the energies, forces and stresses, and our own optimiser moves the atoms and the cell, with the stress corrected for the finite cutoff."}, "notes": ["Yb's 4f electrons are in the valence. Functionals often place such levels poorly, and we haven't tested BEEF-vdW on them."], "structure": {"cell": {"a": 4.132}, "sites": [["Yb", "1a", 0, 0, 0], ["B", "6f", 0.2004, 0.5, 0.5]], "relaxed_in": "BEEF-vdW", "starting_structure": "a calculated one from the Materials Project", "before_relaxation": {"space_group": "Pm-3m", "cell": {"a": 4.128}, "sites": [["Yb", "1a", 0, 0, 0], ["B", "6f", 0.2014, 0.5, 0.5]]}}, "values": {"volume_Å3_per_atom": 10.08, "density_g_per_cm3": 5.6, "formation_energy_eV_per_atom": -0.405, "band_gap_eV": 0.0, "magnetic_order": "none"}, "notes_on_the_results": {"notes": ["Relaxed YbB₆: space group Pm-3m, 7 atoms in the primitive cell, 10.08 Å³ per atom, 5.60 g/cm³", "Neighbours: Yb has 24 B at 3.04 Å. B has 5 B (1 at 1.66 and 4 at 1.75 Å) and 4 Yb at 3.04 Å.", "Formation energy: −0.405 eV per atom, from fcc Yb (space group Fm-3m) and α-rhombohedral B (space group R-3m).", "Magnetism: no moments survive from a start with parallel spins.", "Band gap (BEEF-vdW): none, as the valence and conduction bands overlap, by at least 0.04 eV. The density of states at the Fermi level, averaged over about 0.1 eV, is 0.20 per eV per atom."]}, "run_times": {"this_calculation": ["VASP, BEEF-vdW single point, 3 runs (7 atoms): from 17 s (54 k-points, spin-polarised, light settings) to 29 s (432 k-points) on 16 vCPUs, summing to 73 s.", "The learned potential PET-OMat, finite-difference Hessian to precondition DFT's relaxation (7 atoms): 16 s on 4 vCPUs (Intel Xeon).", "VASP, BEEF-vdW relaxation (7 atoms, 256 k-points, 3 steps): 60 s on 16 vCPUs (Intel Xeon).", "VASP, BEEF-vdW single point with band energies (7 atoms, 686 k-points, bands at 332 k-points): 97 s on 16 vCPUs (Intel Xeon).", "Together these used 62 vCPU-minutes."]}}